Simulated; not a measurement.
{"formula": "Cs2S5", "space_group": "P2_12_12_1", "property": "orbital make-up of the electronic states", "method": {"name": "r²SCAN+rVV10, with Löwdin's projections of the states", "program": "our DFT code", "known_error": "In our tests on 61 crystals, our DFT code and VASP agreed within 0.05 eV on a centre and 1 point on a share nine times in ten, but another choice of orbitals often changes a share by 10 to 60% of itself, and typically moves a centre by 0.1 eV, or by 0.3 for an early metal's d and 0.7 for a metal's p."}, "notes": ["Our DFT code projects the states on free atoms' orbitals, made orthogonal by Löwdin's method, and our own script averages over energy, so counts and shares are approximate.", "A shell's centre is the mean energy of the middle 80% of its filled states, over all its element's atoms, and its marks are the means around their 10% and 90% points. Its count includes its share of the bonds, so a formally empty shell has one too.", "Energies are from the valence-band top, and states are counted down to −17 eV. A shell may have gaps between its marks, so its centre is a mean and needn't be a level. Weight in a distant band can pull a mark far out, and the centre too.", "The shares of the highest filled and the lowest empty state are means over any states that are degenerate with them. Those within 0.3 eV can differ, since a flatter band nearby can outweigh that state.", "The rest of the states lies in shells that aren't named, such as most elements' outer s, or in no orbital, as between the atoms. Most metals' empty p shells aren't projected on, so their neighbours' counts and shares take in part of that weight.", "The empty d shell of Cs isn't projected on, so the other atoms' shares take in part of that weight.", "These states are calculated without spin–orbit coupling, which would split Cs 5p.", "The remaining notes are on the crystal's structure and ground state.", "The gap in r²SCAN+rVV10 is typically 20 to 30% too narrow, by our tests."], "caution": "The crystal's structure or ground state is in some doubt; see the notes after the results.", "structure": {"cell": {"a": 6.741, "b": 7.165, "c": 18.106}, "sites": [["Cs", "4a", 0.075, 0.2375, 0.1611], ["Cs", "4a", 0.1058, 0.0762, 0.5184], ["S", "4a", 0.0473, 0.7315, 0.1556], ["S", "4a", 0.0664, 0.8968, 0.8094], ["S", "4a", 0.0705, 0.1236, 0.8817], ["S", "4a", 0.0893, 0.5738, 0.5243], ["S", "4a", 0.2564, 0.6892, 0.8493]], "relaxed_in": "r²SCAN+rVV10", "starting_structure": "a measured one from the Crystallography Open Database"}, "values": {"filled_shells": {"Cs 5p": {"electrons_per_atom": 6.0, "centre_eV": -8.02, "lower_mark_eV": -8.3, "upper_mark_eV": -7.5}, "S 3p": {"electrons_per_atom": 4.4, "centre_eV": -3.07, "lower_mark_eV": -8.4, "upper_mark_eV": -0.3}}, "shares_within_0.3_eV_of_the_valence_band_top_percent": {"S 3p": 95, "the rest": 5}, "shares_within_0.3_eV_of_the_conduction_band_bottom_percent": {"S 3p": 72, "the rest": 28}, "shares_of_the_highest_filled_state_percent": {"S 3p": 96, "the rest": 4}, "shares_of_the_lowest_empty_state_percent": {"S 3p": 69, "the rest": 31}}, "ground_state": {"method": "r²SCAN+rVV10", "program": "our DFT code", "energy_above_hull_meV_per_atom": 0, "magnetic_order": "none"}, "notes_on_the_results": {"notes": ["The highest energy at which Cs 5p holds most of the states is −7.66 eV, and the next band begins 1.45 eV above that.", "The remaining notes are on the crystal's structure and ground state.", "Learned potentials relaxed some other structures of this formula and put them higher, and DFT didn't calculate them, so one may still be lower."]}, "run_times": {"this_property": ["Our DFT code, r²SCAN+rVV10 single point with density of states (28 atoms, 48 k-points, 216-point k-mesh for the density of states): 2.0 min on 16 vCPUs (AMD EPYC)."]}}